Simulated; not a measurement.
{"material": "amorphous Mg₀.₇Si₀.₃O₀.₉₅N₀.₂₄ on InAlAs₂", "family": "amorphous insulators on silicon, germanium and other cubic channels", "design": {"channel": "InAlAs2", "host": "Mg", "guest": "Si", "share": 0.3, "nitrogen": 0.2}, "what": "one periodic stack of amorphous Mg₀.₇Si₀.₃O₀.₉₅N₀.₂₄ and InAlAs₂(001), with two interfaces", "formula": "Al24In24Mg58As40N22O87Si25", "method": "A stack is periodic, with two abrupt interfaces on InAlAs₂(001), and has no native oxide, interlayer, hydrogen or fixed charge. Both of the channel's faces end in Al and In. The insulator has just enough extra anions to take the electrons of the faces' cut bonds. The channel is an unstrained, ordered cell of eight atoms, and not a random alloy. The insulator was melted and quenched between the faces by the learned potential PET-MAD, with every mass set to 25 u, under restraints that keep the channel whole, its back bonds free of anions, the anions apart and the film unpolarised. Then r²SCAN relaxed it for up to about eight steps at one k-point, with the channel's inner planes held, and lined up the two sides by the potentials at their atoms. The insulator's edges are medians over 6 cells of the glass alone, which PET-MAD quenched and r²SCAN relaxed. They are from PBE0 with 1/ε∞ of exact exchange, in one snapshot of PET-MAD's zero-point and 300 K vibrations. The channel's edges are HSE06's at r²SCAN's lattice, with the valence edge raised as spin–orbit coupling raises r²SCAN's. The code is our DFT code, but for the channel's lattice and spin–orbit shift and the glass's ε∞, which are VASP's.", "check_against_measurements": {"summary": "This method failed its check, against internal photoemission from one group on 12 channels and photoemission from seven groups on silicon. Between channels, a change in the insulator's conduction edge over the channel's valence edge was 0.68 eV off (root mean square), where 0.5 was allowed and predicting no change gives 0.70. A change of insulator was 0.69 eV off for electrons, against 0.64, and 0.87 for holes, against 0.92. Without silica, both were about twice as far off as predicting no change. Against internal photoemission, the conduction edges of insulators other than silica lay 0.5 eV too low on silicon, on average, and 0.5 eV too high on germanium. Barriers for holes were 0.7 eV too high on average, and Al₂O₃'s and HfO₂'s on silicon 0.9 to 2.3 eV too high. Nine of the alloy channels weren't compared, SiGe among them. The channel's gap, which the barrier for electrons subtracts, is unchecked, as are the density, the permittivity and the bonds.", "properties": {}}, "caveats": ["The potential feels no long-range field, and it sets where the ions near the interface end up, and so the interface's dipole. Melting eight pairs again in r²SCAN moved their mean barriers by up to 0.7 eV, and the standard errors leave that out.", "A stack has a gap if r²SCAN gives it over 0.3 eV at its one k-point. The others are averaged in, and the mean is unsound if they are the majority.", "By our own rule, a cell is partly crystallised if its cations' strongest Bragg peak is over half a perfect crystal's. Glassy ones have 0.15 to 0.4 of it, and some lie between.", "The hybrid's gaps of these glasses can miss those of real films by about 2 eV either way. Silica's is 9.9 eV against a measured 8.9 (Afanas'ev and Stesmans, 2000)."], "this_stack": {"electron_barrier_ev": 1.972, "hole_barrier_ev": 2.047, "r2scan_gap_at_one_k_point_ev": 1.782}, "mean_of_all_stacks": {"electron_barrier_ev": 1.688, "hole_barrier_ev": 2.33, "percent_with_a_gap": 90.0}, "partly_crystallised": false, "strongest_bragg_peak_of_the_cations": 0.15, "mean_atom_of_the_channel_faces": {"bonds_to_insulator_anions": 2.0, "bonds_to_insulator_cations": 0.562, "bonds_along_the_face": 0.0, "share_with_under_four_bonds": 0.0}, "largest_force_left_ev_angstrom": 0.027, "quench_ps": 14.1, "structure_from_learned_potential": {"lattice_angstrom": [[11.771, 0.0, 0.0], [0.0, 11.771, 0.0], [0.0, 0.0, 34.042]], "sites_fractional": [["Al", 0.0062, 0.0627, 0.4331], ["In", 0.2562, 0.2475, 0.4292], ["Al", 0.0506, 0.5272, 0.44], ["In", 0.2584, 0.7535, 0.4269], ["Al", 0.5462, 0.9987, 0.4344], ["In", 0.7471, 0.257, 0.4371], ["Al", 0.5281, 0.5019, 0.438], ["In", 0.7415, 0.715, 0.4287], ["As", 0.1237, 0.3824, 0.3905], ["As", 0.4081, 0.1253, 0.3906], ["As", 0.1201, 0.8985, 0.393], ["As", 0.4017, 0.6226, 0.3915], ["As", 0.6203, 0.3772, 0.3894], ["As", 0.88, 0.1473, 0.3861], ["As", 0.6285, 0.8656, 0.3872], ["As", 0.9072, 0.6198, 0.3924], ["Al", 0.0071, 0.2602, 0.3451], ["In", 0.2619, 0.0085, 0.3469], ["Al", 0.0073, 0.7598, 0.3482], ["In", 0.2579, 0.5069, 0.3464], ["Al", 0.5033, 0.2534, 0.3455], ["In", 0.7547, 0.0036, 0.3454], ["Al", 0.5028, 0.7507, 0.3455], ["In", 0.7593, 0.5037, 0.3469], ["As", 0.1142, 0.125, 0.3026], ["As", 0.3858, 0.375, 0.3026], ["As", 0.1142, 0.625, 0.3026], ["As", 0.3858, 0.875, 0.3026], ["As", 0.6142, 0.125, 0.3026], ["As", 0.8858, 0.375, 0.3026], ["As", 0.6142, 0.625, 0.3026], ["As", 0.8858, 0.875, 0.3026], ["Al", 0.0, 0.0, 0.2593], ["In", 0.25, 0.25, 0.2593], ["Al", 0.0, 0.5, 0.2593], ["In", 0.25, 0.75, 0.2593], ["Al", 0.5, 0.0, 0.2593], ["In", 0.75, 0.25, 0.2593], ["Al", 0.5, 0.5, 0.2593], ["In", 0.75, 0.75, 0.2593], ["As", 0.1142, 0.375, 0.2161], ["As", 0.3858, 0.125, 0.2161], ["As", 0.1142, 0.875, 0.2161], ["As", 0.3858, 0.625, 0.2161], ["As", 0.6142, 0.375, 0.2161], ["As", 0.8858, 0.125, 0.2161], ["As", 0.6142, 0.875, 0.2161], ["As", 0.8858, 0.625, 0.2161], ["Al", 0.0, 0.25, 0.1729], ["In", 0.25, 0.0, 0.1729], ["Al", 0.0, 0.75, 0.1729], ["In", 0.25, 0.5, 0.1729], ["Al", 0.5, 0.25, 0.1729], ["In", 0.75, 0.0, 0.1729], ["Al", 0.5, 0.75, 0.1729], ["In", 0.75, 0.5, 0.1729], ["As", 0.1142, 0.125, 0.1297], ["As", 0.3858, 0.375, 0.1297], ["As", 0.1142, 0.625, 0.1297], ["As", 0.3858, 0.875, 0.1297], ["As", 0.6142, 0.125, 0.1297], ["As", 0.8858, 0.375, 0.1297], ["As", 0.6142, 0.625, 0.1297], ["As", 0.8858, 0.875, 0.1297], ["Al", 0.9989, 0.0034, 0.0878], ["In", 0.2561, 0.2477, 0.0854], ["Al", 0.9979, 0.5001, 0.0881], ["In", 0.2487, 0.7537, 0.0864], ["Al", 0.5035, 0.9971, 0.0848], ["In", 0.7513, 0.2472, 0.0854], ["Al", 0.4921, 0.5041, 0.0879], ["In", 0.7467, 0.7528, 0.0872], ["As", 0.1128, 0.3774, 0.0448], ["As", 0.3954, 0.1249, 0.0403], ["As", 0.1073, 0.8783, 0.0452], ["As", 0.3828, 0.6267, 0.042], ["As", 0.6023, 0.3744, 0.0481], ["As", 0.8924, 0.1233, 0.0412], ["As", 0.6137, 0.8674, 0.0388], ["As", 0.8868, 0.6273, 0.0461], ["Al", 0.026, 0.2388, 0.9998], ["In", 0.2431, 0.0036, 0.0044], ["Al", 0.9912, 0.754, 0.0003], ["In", 0.2075, 0.5389, 0.0048], ["Al", 0.5088, 0.26, 0.9968], ["In", 0.7866, 0.9622, 0.0022], ["Al", 0.5235, 0.7142, 0.9959], ["In", 0.731, 0.5134, 0.0119], ["O", 0.4351, 0.321, 0.9581], ["N", 0.3897, 0.5044, 0.6111], ["O", 0.0446, 0.4854, 0.8177], ["O", 0.198, 0.8865, 0.5815], ["Si", 0.7157, 0.8921, 0.6948], ["Mg", 0.5919, 0.1862, 0.5896], ["O", 0.2124, 0.4977, 0.6749], ["O", 0.5293, 0.4605, 0.8163], ["O", 0.7387, 0.8378, 0.8188], ["O", 0.2599, 0.7375, 0.9045], ["Mg", 0.6766, 0.4058, 0.789], ["O", 0.4992, 0.7204, 0.7666], ["O", 0.955, 0.1953, 0.8465], ["Mg", 0.3718, 0.9906, 0.8099], ["Mg", 0.6964, 0.7012, 0.5911], ["Mg", 0.7122, 0.4301, 0.5361], ["Mg", 0.3267, 0.699, 0.8509], ["O", 0.6379, 0.0352, 0.5647], ["Mg", 0.3524, 0.8703, 0.9243], ["Mg", 0.6568, 0.5458, 0.9243], ["O", 0.2451, 0.515, 0.9436], ["Si", 0.1178, 0.9938, 0.6775], ["Mg", 0.4961, 0.277, 0.662], ["Mg", 0.7902, 0.8887, 0.766], ["O", 0.0409, 0.7641, 0.5236], ["Si", 0.7717, 0.9843, 0.5665], ["Mg", 0.4827, 0.6146, 0.5768], ["O", 0.8476, 0.4458, 0.7829], ["Si", 0.5188, 0.0367, 0.6542], ["Mg", 0.3251, 0.1238, 0.6201], ["Mg", 0.2954, 0.3604, 0.9312], ["N", 0.0392, 0.2805, 0.5425], ["Mg", 0.9196, 0.1347, 0.6425], ["O", 0.0715, 0.1783, 0.4572], ["O", 0.4172, 0.0961, 0.8534], ["O", 0.9645, 0.312, 0.9613], ["Mg", 0.9937, 0.5494, 0.7083], ["N", 0.3099, 0.2356, 0.4875], ["Mg", 0.8644, 0.2204, 0.5509], ["Si", 0.5147, 0.7704, 0.657], ["O", 0.2228, 0.0255, 0.6507], ["O", 0.8266, 0.5162, 0.6975], ["Si", 0.3651, 0.3779, 0.5897], ["N", 0.0841, 0.7057, 0.7052], ["Mg", 0.6202, 0.6965, 0.5055], ["N", 0.1842, 0.0161, 0.797], ["Mg", 0.9083, 0.1035, 0.8909], ["Mg", 0.2013, 0.4409, 0.8041], ["Si", 0.9326, 0.5439, 0.7978], ["O", 0.3926, 0.3716, 0.8756], ["N", 0.7888, 0.2924, 0.4965], ["N", 0.1134, 0.7674, 0.7923], ["Mg", 0.8866, 0.8669, 0.62], ["Mg", 0.4553, 0.5622, 0.7734], ["O", 0.6656, 0.0649, 0.4582], ["O", 0.8514, 0.0366, 0.6028], ["N", 0.9732, 0.7092, 0.6218], ["Mg", 0.2106, 0.5342, 0.6152], ["Mg", 0.743, 0.3885, 0.6314], ["Mg", 0.4816, 0.5264, 0.6623], ["Si", 0.7549, 0.3367, 0.8757], ["O", 0.7234, 0.3061, 0.5785], ["Si", 0.8598, 0.3545, 0.9354], ["O", 0.7796, 0.4475, 0.9574], ["Mg", 0.8427, 0.8154, 0.9173], ["O", 0.6301, 0.0191, 0.8464], ["O", 0.0471, 0.2285, 0.6207], ["Mg", 0.4037, 0.091, 0.4991], ["O", 0.4736, 0.4068, 0.4722], ["O", 0.5998, 0.405, 0.6619], ["N", 0.2384, 0.9828, 0.9425], ["O", 0.8117, 0.0315, 0.8019], ["N", 0.5395, 0.7515, 0.6091], ["Mg", 0.3686, 0.1882, 0.7249], ["O", 0.6193, 0.1374, 0.6466], ["O", 0.0463, 0.0622, 0.9165], ["Mg", 0.7226, 0.6914, 0.8392], ["O", 0.3709, 0.0424, 0.756], ["O", 0.5171, 0.2132, 0.517], ["O", 0.2845, 0.7825, 0.4907], ["Mg", 0.1286, 0.6496, 0.9262], ["O", 0.2286, 0.2136, 0.9121], ["N", 0.9929, 0.727, 0.9031], ["N", 0.7833, 0.234, 0.9145], ["O", 0.1907, 0.7126, 0.6361], ["Mg", 0.0974, 0.2797, 0.7379], ["O", 0.1588, 0.586, 0.5596], ["Si", 0.1649, 0.1071, 0.9349], ["O", 0.9711, 0.1908, 0.7639], ["O", 0.78, 0.5768, 0.6218], ["Mg", 0.3024, 0.8833, 0.6302], ["O", 0.8775, 0.6298, 0.8309], ["Mg", 0.1094, 0.7414, 0.5783], ["O", 0.4537, 0.7575, 0.953], ["Mg", 0.865, 0.3624, 0.7288], ["O", 0.5771, 0.9123, 0.6741], ["O", 0.3751, 0.338, 0.6979], ["Mg", 0.6718, 0.1489, 0.5092], ["Mg", 0.0636, 0.8901, 0.4906], ["O", 0.6264, 0.5545, 0.7516], ["Mg", 0.7615, 0.6621, 0.6772], ["O", 0.1538, 0.0056, 0.5127], ["O", 0.7407, 0.0234, 0.9468], ["Si", 0.126, 0.2437, 0.5817], ["N", 0.7692, 0.0146, 0.7121], ["O", 0.9643, 0.6276, 0.7604], ["Si", 0.2225, 0.9956, 0.554], ["O", 0.0166, 0.0821, 0.6858], ["Mg", 0.0986, 0.8888, 0.9095], ["O", 0.4936, 0.9164, 0.8957], ["O", 0.6321, 0.2028, 0.9767], ["Si", 0.1719, 0.8807, 0.8156], ["O", 0.0998, 0.6675, 0.9827], ["Si", 0.5253, 0.0381, 0.8763], ["Mg", 0.1684, 0.6606, 0.5075], ["O", 0.0151, 0.3861, 0.7078], ["O", 0.0119, 0.4664, 0.484], ["N", 0.4432, 0.9484, 0.4678], ["Mg", 0.9325, 0.0402, 0.734], ["Si", 0.5984, 0.691, 0.7354], ["O", 0.5714, 0.1385, 0.9077], ["Mg", 0.7228, 0.177, 0.6955], ["Mg", 0.0354, 0.4729, 0.5444], ["O", 0.8377, 0.2717, 0.663], ["Si", 0.0689, 0.7469, 0.6576], ["O", 0.1499, 0.6293, 0.4517], ["Mg", 0.8816, 0.5966, 0.8907], ["Mg", 0.6743, 0.4558, 0.7092], ["Mg", 0.7902, 0.953, 0.4799], ["N", 0.2161, 0.1307, 0.5718], ["Mg", 0.0153, 0.3483, 0.8516], ["N", 0.8796, 0.4136, 0.8887], ["N", 0.7234, 0.6892, 0.8984], ["O", 0.617, 0.6067, 0.4566], ["O", 0.9907, 0.4762, 0.6158], ["Mg", 0.8431, 0.1945, 0.8029], ["N", 0.7064, 0.7855, 0.7299], ["N", 0.7869, 0.8417, 0.5681], ["N", 0.5739, 0.6639, 0.6849], ["Mg", 0.9702, 0.3071, 0.4851], ["O", 0.9492, 0.8661, 0.7483], ["O", 0.3295, 0.5402, 0.8232], ["Mg", 0.3661, 0.626, 0.929], ["Si", 0.2317, 0.0373, 0.7509], ["Si", 0.3949, 0.862, 0.5024], ["O", 0.3977, 0.3877, 0.5431], ["O", 0.2229, 0.3495, 0.5938], ["N", 0.4401, 0.9953, 0.6166], ["O", 0.8922, 0.8386, 0.975], ["O", 0.8155, 0.0583, 0.5273], ["Si", 0.034, 0.7562, 0.7511], ["O", 0.1718, 0.949, 0.7196], ["O", 0.3573, 0.9644, 0.5372], ["Si", 0.4231, 0.3143, 0.5033], ["Si", 0.44, 0.4921, 0.8517], ["Mg", 0.2679, 0.6708, 0.6905], ["Si", 0.6864, 0.145, 0.9384], ["O", 0.3719, 0.5512, 0.7204], ["Mg", 0.5627, 0.7553, 0.904], ["Si", 0.912, 0.586, 0.6051], ["O", 0.6413, 0.4018, 0.8924], ["O", 0.0482, 0.8871, 0.6558], ["O", 0.2087, 0.1643, 0.7342], ["Si", 0.2885, 0.4424, 0.7101], ["O", 0.4322, 0.2636, 0.6079], ["O", 0.1385, 0.1576, 0.9806], ["O", 0.3814, 0.7848, 0.6696], ["O", 0.9434, 0.9608, 0.4619], ["Si", 0.7559, 0.9619, 0.8383], ["O", 0.8978, 0.5823, 0.5567], ["O", 0.8326, 0.9564, 0.8777], ["O", 0.7068, 0.3087, 0.7377], ["O", 0.4424, 0.1229, 0.6816], ["O", 0.633, 0.5843, 0.5485], ["Mg", 0.2989, 0.226, 0.8589], ["Mg", 0.1559, 0.1748, 0.5086], ["Mg", 0.8772, 0.7383, 0.5296], ["O", 0.2194, 0.4025, 0.7491], ["O", 0.7333, 0.2953, 0.8315], ["Mg", 0.9902, 0.3525, 0.6533], ["Mg", 0.522, 0.8999, 0.5762], ["O", 0.7762, 0.8231, 0.6583], ["O", 0.4893, 0.787, 0.5267], ["O", 0.306, 0.8488, 0.828], ["O", 0.1717, 0.2885, 0.8289], ["Mg", 0.0049, 0.7559, 0.8439], ["N", 0.4682, 0.6038, 0.8822], ["Mg", 0.0776, 0.1479, 0.8113], ["O", 0.6129, 0.6077, 0.9785], ["O", 0.7618, 0.7826, 0.4859], ["O", 0.0923, 0.8968, 0.854], ["Mg", 0.5176, 0.3052, 0.9085]]}, "structure_after_r2scan": {"lattice_angstrom": [[11.771, 0.0, 0.0], [0.0, 11.771, 0.0], [0.0, 0.0, 34.042]], "sites_fractional": [["Al", 0.9981, 0.0554, 0.4314], ["In", 0.2421, 0.242, 0.4287], ["Al", 0.0412, 0.5225, 0.4382], ["In", 0.2487, 0.7504, 0.4268], ["Al", 0.5329, 0.9983, 0.4332], ["In", 0.7381, 0.2518, 0.4369], ["Al", 0.517, 0.4997, 0.4372], ["In", 0.7313, 0.7115, 0.4281], ["As", 0.117, 0.3802, 0.3891], ["As", 0.4012, 0.1275, 0.39], ["As", 0.1139, 0.8952, 0.392], ["As", 0.3946, 0.6235, 0.3911], ["As", 0.6145, 0.375, 0.3895], ["As", 0.8735, 0.1463, 0.3854], ["As", 0.6216, 0.8646, 0.387], ["As", 0.9002, 0.6203, 0.3919], ["Al", 0.003, 0.2566, 0.3449], ["In", 0.2591, 0.0057, 0.3472], ["Al", 0.0037, 0.7577, 0.348], ["In", 0.2551, 0.5042, 0.3464], ["Al", 0.5012, 0.2524, 0.3453], ["In", 0.7514, 0.0002, 0.3457], ["Al", 0.4994, 0.7487, 0.3453], ["In", 0.7556, 0.5003, 0.3473], ["As", 0.1142, 0.125, 0.3026], ["As", 0.3858, 0.375, 0.3026], ["As", 0.1142, 0.625, 0.3026], ["As", 0.3858, 0.875, 0.3026], ["As", 0.6142, 0.125, 0.3026], ["As", 0.8858, 0.375, 0.3026], ["As", 0.6142, 0.625, 0.3026], ["As", 0.8858, 0.875, 0.3026], ["Al", 0.0, 0.0, 0.2593], ["In", 0.25, 0.25, 0.2593], ["Al", 0.0, 0.5, 0.2593], ["In", 0.25, 0.75, 0.2593], ["Al", 0.5, 0.0, 0.2593], ["In", 0.75, 0.25, 0.2593], ["Al", 0.5, 0.5, 0.2593], ["In", 0.75, 0.75, 0.2593], ["As", 0.1142, 0.375, 0.2161], ["As", 0.3858, 0.125, 0.2161], ["As", 0.1142, 0.875, 0.2161], ["As", 0.3858, 0.625, 0.2161], ["As", 0.6142, 0.375, 0.2161], ["As", 0.8858, 0.125, 0.2161], ["As", 0.6142, 0.875, 0.2161], ["As", 0.8858, 0.625, 0.2161], ["Al", 0.0, 0.25, 0.1729], ["In", 0.25, 0.0, 0.1729], ["Al", 0.0, 0.75, 0.1729], ["In", 0.25, 0.5, 0.1729], ["Al", 0.5, 0.25, 0.1729], ["In", 0.75, 0.0, 0.1729], ["Al", 0.5, 0.75, 0.1729], ["In", 0.75, 0.5, 0.1729], ["As", 0.1142, 0.125, 0.1297], ["As", 0.3858, 0.375, 0.1297], ["As", 0.1142, 0.625, 0.1297], ["As", 0.3858, 0.875, 0.1297], ["As", 0.6142, 0.125, 0.1297], ["As", 0.8858, 0.375, 0.1297], ["As", 0.6142, 0.625, 0.1297], ["As", 0.8858, 0.875, 0.1297], ["Al", 0.9976, 0.0033, 0.0871], ["In", 0.2534, 0.2485, 0.0854], ["Al", 0.9974, 0.4993, 0.0874], ["In", 0.2474, 0.754, 0.0862], ["Al", 0.5021, 0.9967, 0.0841], ["In", 0.7493, 0.2478, 0.0854], ["Al", 0.4921, 0.5031, 0.0873], ["In", 0.7449, 0.7534, 0.0866], ["As", 0.107, 0.3721, 0.0433], ["As", 0.3883, 0.1222, 0.0399], ["As", 0.1014, 0.8732, 0.0446], ["As", 0.3772, 0.6232, 0.0414], ["As", 0.5969, 0.3689, 0.0469], ["As", 0.8855, 0.12, 0.0405], ["As", 0.6079, 0.863, 0.0374], ["As", 0.8823, 0.624, 0.0454], ["Al", 0.0165, 0.2329, 0.9985], ["In", 0.2347, 0.0006, 0.0035], ["Al", 0.9844, 0.7496, 0.999], ["In", 0.2015, 0.5353, 0.0039], ["Al", 0.4978, 0.2553, 0.9957], ["In", 0.7807, 0.9578, 0.0008], ["Al", 0.5154, 0.7072, 0.9943], ["In", 0.7269, 0.5079, 0.011], ["O", 0.4221, 0.314, 0.957], ["N", 0.3765, 0.4946, 0.61], ["O", 0.023, 0.4694, 0.8145], ["O", 0.1844, 0.876, 0.5787], ["Si", 0.6928, 0.8778, 0.6929], ["Mg", 0.5881, 0.1865, 0.5909], ["O", 0.1918, 0.483, 0.6723], ["O", 0.5074, 0.446, 0.8144], ["O", 0.7146, 0.8244, 0.8172], ["O", 0.2449, 0.7304, 0.9036], ["Mg", 0.6554, 0.3897, 0.7888], ["O", 0.4762, 0.7089, 0.7644], ["O", 0.935, 0.1798, 0.8449], ["Mg", 0.353, 0.9789, 0.8081], ["Mg", 0.6743, 0.7092, 0.5924], ["Mg", 0.7203, 0.449, 0.5442], ["Mg", 0.3091, 0.6893, 0.849], ["O", 0.6233, 0.0348, 0.5639], ["Mg", 0.3406, 0.861, 0.9235], ["Mg", 0.6458, 0.5344, 0.9246], ["O", 0.2317, 0.5063, 0.9423], ["Si", 0.0982, 0.98, 0.6755], ["Mg", 0.4786, 0.2661, 0.6612], ["Mg", 0.7675, 0.8735, 0.7639], ["O", 0.0224, 0.7528, 0.5224], ["Si", 0.756, 0.9804, 0.5657], ["Mg", 0.4702, 0.6048, 0.5768], ["O", 0.8239, 0.4331, 0.7806], ["Si", 0.4991, 0.0265, 0.6531], ["Mg", 0.3071, 0.1161, 0.6188], ["Mg", 0.2799, 0.3501, 0.9305], ["N", 0.0274, 0.2746, 0.541], ["Mg", 0.9041, 0.1262, 0.6415], ["O", 0.0642, 0.1716, 0.4551], ["O", 0.4011, 0.0857, 0.8516], ["O", 0.9543, 0.3018, 0.9591], ["Mg", 0.9612, 0.5365, 0.7064], ["N", 0.2957, 0.2317, 0.4866], ["Mg", 0.8532, 0.2197, 0.5495], ["Si", 0.4887, 0.762, 0.6556], ["O", 0.2007, 0.0161, 0.6482], ["O", 0.8, 0.4986, 0.6914], ["Si", 0.3519, 0.3689, 0.5883], ["N", 0.0591, 0.6906, 0.7028], ["Mg", 0.607, 0.6955, 0.5045], ["N", 0.1597, 0.0019, 0.7942], ["Mg", 0.8922, 0.0876, 0.8898], ["Mg", 0.1816, 0.4294, 0.8023], ["Si", 0.9106, 0.5296, 0.7955], ["O", 0.3737, 0.3617, 0.8745], ["N", 0.7831, 0.2845, 0.4955], ["N", 0.0923, 0.7522, 0.7901], ["Mg", 0.8673, 0.859, 0.6192], ["Mg", 0.4333, 0.5507, 0.7714], ["O", 0.6531, 0.0614, 0.4573], ["O", 0.8343, 0.0284, 0.6028], ["N", 0.9529, 0.6976, 0.6183], ["Mg", 0.2008, 0.527, 0.6137], ["Mg", 0.7402, 0.3889, 0.6364], ["Mg", 0.4641, 0.5129, 0.662], ["Si", 0.7385, 0.3248, 0.8751], ["O", 0.72, 0.3062, 0.5804], ["Si", 0.8473, 0.3426, 0.9339], ["O", 0.7709, 0.4383, 0.9563], ["Mg", 0.8292, 0.8021, 0.9159], ["O", 0.6154, 0.0113, 0.8448], ["O", 0.0321, 0.2197, 0.6193], ["Mg", 0.3915, 0.0892, 0.4981], ["O", 0.453, 0.4061, 0.4696], ["O", 0.584, 0.392, 0.6619], ["N", 0.2268, 0.9743, 0.9416], ["O", 0.7954, 0.0158, 0.8001], ["N", 0.5126, 0.7484, 0.6073], ["Mg", 0.3446, 0.177, 0.7229], ["O", 0.6018, 0.1253, 0.6463], ["O", 0.0326, 0.0494, 0.9152], ["Mg", 0.7061, 0.6775, 0.8381], ["O", 0.349, 0.0315, 0.7543], ["O", 0.5052, 0.2119, 0.513], ["O", 0.2737, 0.7764, 0.4898], ["Mg", 0.1155, 0.6394, 0.9255], ["O", 0.2119, 0.2039, 0.9106], ["N", 0.9785, 0.7117, 0.9016], ["N", 0.7682, 0.2231, 0.9138], ["O", 0.1698, 0.6981, 0.6341], ["Mg", 0.0797, 0.2712, 0.7385], ["O", 0.1414, 0.5763, 0.5582], ["Si", 0.1504, 0.0964, 0.9337], ["O", 0.9447, 0.1838, 0.7614], ["O", 0.7543, 0.5751, 0.6188], ["Mg", 0.2847, 0.8755, 0.6283], ["O", 0.8596, 0.6151, 0.8295], ["Mg", 0.0927, 0.7321, 0.5771], ["O", 0.4432, 0.7464, 0.9514], ["Mg", 0.8497, 0.3282, 0.7283], ["O", 0.5542, 0.9012, 0.6731], ["O", 0.3548, 0.3265, 0.6957], ["Mg", 0.6598, 0.1483, 0.5085], ["Mg", 0.0426, 0.8831, 0.4911], ["O", 0.6018, 0.5416, 0.749], ["Mg", 0.7325, 0.6489, 0.6751], ["O", 0.138, 0.9969, 0.511], ["O", 0.7272, 0.0139, 0.9456], ["Si", 0.112, 0.2358, 0.5804], ["N", 0.7478, 0.9977, 0.7112], ["O", 0.9391, 0.6149, 0.7584], ["Si", 0.2081, 0.9875, 0.5521], ["O", 0.9956, 0.0659, 0.6845], ["Mg", 0.089, 0.8756, 0.9077], ["O", 0.4789, 0.906, 0.8934], ["O", 0.618, 0.1928, 0.9757], ["Si", 0.1514, 0.8668, 0.8129], ["O", 0.0941, 0.6636, 0.9819], ["Si", 0.51, 0.0286, 0.8745], ["Mg", 0.1549, 0.6538, 0.5063], ["O", 0.996, 0.3767, 0.7085], ["O", 0.003, 0.4584, 0.4816], ["N", 0.4241, 0.9477, 0.4645], ["Mg", 0.9101, 0.0252, 0.7324], ["Si", 0.5743, 0.6785, 0.7331], ["O", 0.5557, 0.1278, 0.9065], ["Mg", 0.7019, 0.1593, 0.695], ["Mg", 0.0225, 0.4623, 0.5415], ["O", 0.8244, 0.2568, 0.6665], ["Si", 0.0474, 0.7323, 0.6552], ["O", 0.1405, 0.6244, 0.4502], ["Mg", 0.866, 0.583, 0.8894], ["Mg", 0.6567, 0.4361, 0.7102], ["Mg", 0.7768, 0.9504, 0.479], ["N", 0.2007, 0.1224, 0.5699], ["Mg", 0.9953, 0.3332, 0.8492], ["N", 0.8644, 0.4002, 0.887], ["N", 0.7089, 0.6762, 0.8973], ["O", 0.6061, 0.6049, 0.4553], ["O", 0.953, 0.4612, 0.617], ["Mg", 0.8204, 0.1793, 0.8021], ["N", 0.6854, 0.7695, 0.7274], ["N", 0.7695, 0.8375, 0.5665], ["N", 0.5483, 0.6547, 0.6825], ["Mg", 0.9601, 0.2987, 0.483], ["O", 0.9279, 0.852, 0.7464], ["O", 0.3085, 0.5284, 0.8218], ["Mg", 0.352, 0.6174, 0.9273], ["Si", 0.2102, 0.0237, 0.7487], ["Si", 0.3821, 0.8607, 0.5], ["O", 0.384, 0.3819, 0.5417], ["O", 0.2097, 0.3403, 0.5926], ["N", 0.4203, 0.9876, 0.6154], ["O", 0.8844, 0.833, 0.9736], ["O", 0.8025, 0.0533, 0.5268], ["Si", 0.0116, 0.7417, 0.7491], ["O", 0.1548, 0.9338, 0.717], ["O", 0.3431, 0.9605, 0.535], ["Si", 0.4093, 0.3117, 0.5013], ["Si", 0.4198, 0.4817, 0.8498], ["Mg", 0.2461, 0.6605, 0.6895], ["Si", 0.6708, 0.1348, 0.9373], ["O", 0.3498, 0.54, 0.7183], ["Mg", 0.5475, 0.7427, 0.9013], ["Si", 0.8871, 0.5753, 0.6035], ["O", 0.626, 0.3919, 0.8918], ["O", 0.0295, 0.873, 0.6532], ["O", 0.1843, 0.1505, 0.7319], ["Si", 0.2681, 0.4306, 0.7078], ["O", 0.4196, 0.2551, 0.6061], ["O", 0.1262, 0.1479, 0.9794], ["O", 0.3563, 0.7776, 0.6689], ["O", 0.9299, 0.9558, 0.4598], ["Si", 0.7382, 0.9477, 0.8365], ["O", 0.8731, 0.5618, 0.5545], ["O", 0.8158, 0.9409, 0.8758], ["O", 0.6861, 0.2894, 0.7383], ["O", 0.4236, 0.1129, 0.6807], ["O", 0.6195, 0.5875, 0.5482], ["Mg", 0.2802, 0.216, 0.8573], ["Mg", 0.1439, 0.1676, 0.5079], ["Mg", 0.8582, 0.7295, 0.5292], ["O", 0.2031, 0.3894, 0.7476], ["O", 0.714, 0.2818, 0.8312], ["Mg", 0.9802, 0.3407, 0.6539], ["Mg", 0.5018, 0.8979, 0.5741], ["O", 0.7501, 0.8101, 0.655], ["O", 0.4804, 0.7908, 0.5235], ["O", 0.286, 0.8369, 0.8249], ["O", 0.1521, 0.2743, 0.8263], ["Mg", 0.9887, 0.74, 0.8422], ["N", 0.4493, 0.5954, 0.8792], ["Mg", 0.0565, 0.1333, 0.8096], ["O", 0.6057, 0.5999, 0.9783], ["O", 0.7503, 0.7789, 0.4848], ["O", 0.0753, 0.8816, 0.8523], ["Mg", 0.5008, 0.2954, 0.9066]]}, "definitions": "The barrier for holes is the channel's valence edge less the insulator's, and that for electrons is the insulator's conduction edge less the channel's. By our own rule, the glass's valence edge passes over one filled level for every 20 anions, which in oxides usually puts it 0.2 to 0.7 eV under the highest, and with nitrogen can put it further. Its conduction edge passes over up to as many empty levels that are spread over fewer than ten atoms.", "run_times": ["r²SCAN and HSE06 on the channel's crystal in our DFT code (8 atoms): 322 s on 16 vCPUs (Intel Xeon).", "melt, quench and vibrations of the glass with PET-MAD, 6 runs (131 atoms): 1,173 to 3,138 s each on 4 vCPUs (AMD EPYC, Intel Xeon).", "r²SCAN relaxation of the glass in our DFT code, 6 runs (131 atoms): 105 to 505 s each on 16 vCPUs (AMD EPYC, Intel Xeon).", "levels of the glass in our DFT code, once with HSE06 and twice with dielectric-dependent PBE0, 6 runs (131 atoms): 278 to 562 s each on 16 vCPUs (AMD EPYC, Intel Xeon).", "melt and quench of the insulator on the channel with PET-MAD, 10 runs (280 atoms): 535 to 1,618 s each on 16 vCPUs (AMD EPYC, Intel Xeon).", "r²SCAN relaxation of the stack in our DFT code, 10 runs (280 atoms): 223 to 1,150 s each on 16 vCPUs (AMD EPYC, Intel Xeon)."]}